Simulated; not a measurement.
{"formula": "GaAlO3", "space_group": "C2/m", "property": "core-level shift in X-ray photoemission", "of": {"line": "O 1s", "reference": "IrO₂, in space group 136"}, "method": {"name": "r²SCAN without spin–orbit coupling, with a core electron taken out of one atom in a supercell of 60 atoms, and the valence electrons relaxed (ΔSCF). Our own script subtracts the reference crystal's result", "program": "VASP 6.6.1, with our DFT code and pydefect 0.10.1 for a charged supercell's images", "known_error": "In our tests on 16 lines of oxides with a gap, 11 shifts were 0.4 to 1.5 eV above the measured ones, by 1.1 on average, and the others, which were Ti's and those of the narrow-gap Bi₂O₂Se, were up to 0.8 below them."}, "notes": ["The hole leaves the supercell charged. The screening part includes a correction of +0.73 eV for its periodic images, with the electrons' permittivity of 3.3 to 3.4 that our DFT code gives in r²SCAN.", "Counted from the valence band's top, as the known error's measurements of such crystals are too, a shift tells as much of that top as of the atom's charge. Counted from the Fermi level, as most spectra are, the line would lie higher by up to that top's real distance from the conduction band. The top is r²SCAN's, whose error differs between kinds of state, so a small shift between two crystals with unlike tops may be the functional's.", "The sites of O are numbered as the structure lists them, and a value without a site is the mean over its atoms.", "A positive shift is a higher binding energy than the reference's. The initial-state part is from the level's depth in the ground state, and the screening part is positive where the hole is screened less well than in the reference. Satellites, vibrations and surfaces are left out.", "The level's depth is from the crystal's own cell, and the screening part from two runs of the supercell with the same settings, with the hole and without. There the hole's atom is a species of its own, and the others may have softer PAW files.", "The reference was calculated at its measured structure.", "The remaining notes are on the crystal's structure and ground state.", "The gap in r²SCAN is typically 20 to 30% too narrow, by our tests."], "values": {"binding_energy_from_the_valence_band_top_eV": 529.04, "binding_energy_shift_eV": -0.96, "initial_state_part_eV": -3.33, "screening_part_eV": 2.37, "binding_energy_from_the_valence_band_top_by_site_eV": {"O1": 528.77, "O2": 529.28, "O3": 529.07}, "binding_energy_shift_by_site_eV": {"O1": -1.23, "O2": -0.72, "O3": -0.93}, "initial_state_part_by_site_eV": {"O1": -3.61, "O2": -3.08, "O3": -3.29}, "screening_part_by_site_eV": {"O1": 2.39, "O2": 2.37, "O3": 2.36}, "counted_from": "the valence band's top", "reference_counted_from": "the Fermi level"}, "structure": {"cell": {"a": 12.003, "b": 2.954, "c": 5.724, "beta": 104.26}, "sites": [["Ga", "4i", 0.0915, 0, 0.2969], ["Al", "4i", 0.3399, 0, 0.1816], ["O", "4i", 0.1651, 0, 0.6174], ["O", "4i", 0.1751, 0, 0.0611], ["O", "4i", 0.4988, 0, 0.2409]], "relaxed_in": "r²SCAN", "starting_structure": "an ordered model of a disordered alloy, made by putting other elements into a structure from the Materials Project or the Crystallography Open Database and relaxing it with the learned potential PET-OMat"}, "ground_state": {"method": "r²SCAN", "program": "our DFT code", "energy_above_hull_meV_per_atom": 2, "magnetic_order": "none"}, "run_times": {"this_property": ["Our DFT code, r²SCAN DFPT permittivity and Born charges with their ground state (10 atoms, 96 k-points, 96-point k-mesh for the density and further k-points of its own for the field's response): 9 s on 16 vCPUs (AMD EPYC).", "pydefect, image-charge correction: 1 s on 4 vCPUs (Intel Xeon).", "Its runs, timed or not, include those on its reference."]}}